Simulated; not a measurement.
{"formula": "Cu2SnS3", "space_group": "Cc", "property": "relaxed structure and ground state", "method": {"name": "r²SCAN", "program": "VASP 6.6.1", "in_general": "The crystal is relaxed with density functional theory in VASP, a plane-wave PAW code, using r²SCAN, a meta-GGA functional, with spin. DFT starts from a learned potential's guess (PET-MAD or PET-OMat) where that lies near the starting structure, and from the starting structure too where the guess goes far. A few collinear magnetic orders are tried wherever a moment survives, and the relaxation keeps the starting symmetry unless such an order lowers it. All this is at 0 K, for perfectly ordered crystals, without zero-point energy, spin–orbit coupling, a Hubbard U or long-range dispersion forces. VASP gives the energies, forces and stresses, and our own optimiser moves the atoms and the cell, with the stress corrected for the finite cutoff."}, "values": {"volume_Å3_per_atom": 20.0, "density_g_per_cm3": 4.73, "formation_energy_eV_per_atom": -0.427, "cohesive_energy_eV_per_atom": 3.72, "band_gap_eV": 0.0, "magnetic_order": "none"}, "structure": {"cell": {"a": 6.643, "b": 11.51, "c": 6.665, "beta": 109.64}, "sites": [["Cu", "4a", 0, 0.081, 0], ["Cu", "4a", 0.0089, 0.2477, 0.4975], ["Sn", "4a", 0.0206, 0.4068, 0.0154], ["S", "4a", 0.3709, 0.0902, 0.1156], ["S", "4a", 0.3749, 0.261, 0.6333], ["S", "4a", 0.4058, 0.415, 0.1348]], "relaxed_in": "r²SCAN", "starting_structure": "a measured one from the Crystallography Open Database", "before_relaxation": {"space_group": "Cc", "cell": {"a": 6.656, "b": 11.525, "c": 6.658, "beta": 109.51}, "sites": [["Cu", "4a", 0, 0.0832, 0], ["Cu", "4a", 0.0045, 0.2475, 0.4996], ["Sn", "4a", 0.007, 0.4147, 0.0023], ["S", "4a", 0.3563, 0.0905, 0.0967], ["S", "4a", 0.3751, 0.2679, 0.6327], ["S", "4a", 0.4043, 0.4104, 0.1094]]}}, "measured": ["Measured at an unlisted temperature: a = 6.656 Å, b = 11.525 Å, c = 6.658 Å and β = 109.51° (Kumar et al., Journal of Materials Chemistry A, 2021; COD 7246217). The relaxed volume is 0.3% smaller. In the measured cell, the relaxed fractional coordinates put every atom within 0.13 Å of its measured place."], "notes_on_the_results": {"notes": ["Relaxed Cu₂SnS₃: space group Cc, 12 atoms in the primitive cell, 20.00 Å³ per atom, 4.73 g/cm³", "Neighbours: Cu1 has 4 S (1 at 2.29, 2 at 2.30 and 1 at 2.32 Å) [CuS₄ tetrahedron, angles 103 to 115°]. Cu2 has 4 S (2 at 2.29, 1 at 2.30 and 1 at 2.33 Å) [CuS₄ tetrahedron, angles 107 to 114°]. Sn has 4 S (2 at 2.41, 1 at 2.51 and 1 at 2.52 Å) [SnS₄ tetrahedron, angles 103 to 115°]. S1 has 2 Cu at 2.32 and 2.33 Å and 2 Sn at 2.51 and 2.52 Å. S2 has 3 Cu (1 at 2.29 and 2 at 2.30 Å) and 1 Sn at 2.41 Å. S3 has 3 Cu (2 at 2.29 and 1 at 2.30 Å) and 1 Sn at 2.41 Å. The shortest Cu–Sn distance is 3.70 Å, Cu–Cu 3.78 Å and Sn–Sn 3.96 Å.", "Formation energy: −0.427 eV per atom, from fcc Cu (space group Fm-3m), grey Sn (space group Fd-3m) and orthorhombic S₈ (space group Fddd).", "Magnetism: no moments. No lower state came from starting with parallel spins.", "Band gap (r²SCAN): none, or under 0.05 eV, as the valence and conduction bands touch or nearly do. They are at most 0.03 eV apart, and the search goes no further. The density of states at the Fermi level, averaged over about 0.1 eV, is under 0.02 per eV per atom."]}, "run_times": {"this_calculation": ["VASP, r²SCAN single point, 2 runs (12 atoms, light settings): 3.7 min (3×3×3 k-mesh, spin-polarised) and 4.4 min (108 k-points) on 4 vCPUs (AMD EPYC).", "VASP, r²SCAN single point, 3 runs (12 atoms): from 2.6 min (128 k-points) to 4.0 min (108 k-points, spin-polarised, light settings) on 16 vCPUs (AMD EPYC), summing to 9.9 min.", "The learned potential PET-OMat, finite-difference Hessian to precondition DFT's relaxation (12 atoms): 12 s on 4 vCPUs (AMD EPYC).", "VASP, r²SCAN relaxation (12 atoms, 36 k-points, 3 steps): 4.3 min on 16 vCPUs (AMD EPYC).", "VASP, r²SCAN single point with band energies (12 atoms, 192 k-points, bands at 672 k-points): 25 min on 16 vCPUs (Intel Xeon).", "Together these used 11 vCPU-hours."]}}